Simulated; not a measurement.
{"formula": "CaLa2Sb2", "space_group": "P4/mbm", "property": "Mössbauer parameters", "of": {"nucleus": "121Sb"}, "method": {"name": "r²SCAN+rVV10", "program": "dft", "known_error": "In our tests its isomer shifts missed 16 measured ones by 0.5 mm/s on average, and its quadrupole couplings missed 83 measured ones of various elements, three of them Sb's, by 10% in the median."}, "notes": ["The parameters are for atoms at rest. Velocities are for the γ ray of 37.13 keV. The coupling is eQVzz, for the ground level's tabulated quadrupole moment Q of −543 mb (Stone, IAEA, INDC(NDS)-0833, 2021).", "The isomer shift is against InSb, from the density at the nucleus by a straight line that is fitted to the measured shifts of 16 sites. In our tests that line put InSb itself at +0.47 mm/s, and not at zero. How well it ranks similar crystals hasn't been tested.", "Spin–orbit coupling is left out, which can move the gradients at and beside Sb. In our tests it moved some heavy elements' by next to nothing, and Bi's in Bi₂Se₃ by over half."], "values": {"sites": {"Sb": {"isomer_shift_mm_per_s": 1.33, "quadrupole_coupling_mm_per_s": -0.69, "Vzz_1e21_V_per_m2": 1.57, "asymmetry": 0.48, "Vzz_axis": "at right angles to c"}}}, "structure": {"cell": {"a": 8.539, "c": 4.414}, "sites": [["Ca", "2a", 0, 0, 0], ["La", "4h", 0.1521, 0.6521, 0.5], ["Sb", "4g", 0.3471, 0.8471, 0]], "relaxed_in": "r²SCAN+rVV10", "starting_structure": "a calculated one from the Alexandria database"}, "ground_state": {"method": "r²SCAN+rVV10", "program": "dft", "energy_above_hull_meV_per_atom": 0, "magnetic_order": "none"}, "notes_on_the_results": {"notes": ["By Löwdin's projections, Sb's valence shell holds 1.53 s and 3.89 p electrons, of which the p orbital along the axis of Vzz holds 1.34 electrons, and the two across it 1.28 each on average. These counts move charge from anions to cations, so they compare only between sites with like neighbours, and to about 0.03 electron. In our tests an imbalance of under 0.2 electron followed the gradient poorly. In a few test crystals an s electron was worth about −19 mm/s of shift, and a p electron +1."]}, "run_times": {"this_property": ["r²SCAN+rVV10 single point with electric field gradients, 2 runs (10 atoms): 15 s (576 k-points) and 22 s (1,200 k-points) on 16 vCPUs (AMD EPYC).", "r²SCAN+rVV10 single point (10 atoms, 256 k-points): 35 s on 4 vCPUs (AMD EPYC).", "Together these used 12 vCPU-minutes."]}}